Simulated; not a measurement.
{"formula": "NdMn2Ge2", "space_group": "I4/mmm", "property": "Bader charges", "method": {"name": "r²SCAN, with Bader's analysis of the density", "program": "our DFT code", "known_error": "In our tests on ten compounds of lanthanides with 4f in the core, our DFT code's charge on the lanthanide was 0.03 to 0.08 e higher than VASP's, and no other element's differed by more."}, "notes": ["A Bader charge is not an oxidation state: in a salt it's usually smaller, and in an alloy it also counts how the atoms share the space.", "Our own script averages the atoms' charges, and gives any maximum of the density on a bond between two like atoms of a non-metal or metalloid to those atoms.", "Electrons between the atoms, as in an electride, count as an atom's unless the density has a maximum there.", "The remaining notes are on the crystal's structure and ground state.", "Nd is calculated as trivalent, with its 4f electrons held in the core, so their moment and levels are left out. Its PAW file is pslibrary's, regenerated with an added f projector that was set by agreement with VASP.", "r²SCAN can give a metal moments that are too large, or that the real one lacks, and can choose the wrong order.", "r²SCAN's large moments on Mn made several metals' volumes over 5% too large in our tests."], "caution": "The crystal's structure or ground state is in some doubt; see the notes after the results.", "values": {"mean_charges_e": {"Nd": 1.53, "Mn": 0.43, "Ge": -1.19}, "mean_basin_volumes_Å3": {"Nd": 20.4, "Mn": 14.4, "Ge": 22.9}}, "structure": {"cell": {"a": 4.169, "c": 10.937}, "sites": [["Nd", "2a", 0, 0, 0], ["Mn", "4d", 0, 0.5, 0.25], ["Ge", "4e", 0, 0, 0.3819]], "relaxed_in": "r²SCAN", "starting_structure": "a calculated one from the Materials Project"}, "ground_state": {"method": "r²SCAN", "program": "our DFT code", "energy_above_hull_meV_per_atom": 0, "magnetic_order_without_4f_moments": "antiferromagnetic"}, "notes_on_the_results": {"notes": ["The remaining notes are on the crystal's structure and ground state.", "In its magnetic order, a distortion shifts atoms by up to 0.03 Å, which is averaged out in the structure that is given."]}, "run_times": {"this_property": ["Our DFT code, r²SCAN single point with Bader charges (20 atoms, 288 k-points, spin-polarised): 37 s on 16 vCPUs (AMD EPYC)."]}}